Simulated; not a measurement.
{"material": "amorphous SiO₂/largely crystalline HfO₂ with an oxide layer of 75% Gd and 25% Ba", "family": "dipole layers between amorphous silica and largely crystalline hafnia", "design": {"dopant": "Ba", "codopant": "Gd", "share": 75}, "added_cations_1e14_per_cm2": {"Ba": 1.81, "Gd": 5.44}, "method": "Learned potentials made this structure. NEP89 quenched the two films, and PET-MAD relaxed them, and then, with every mass set to 25 u, melted the middle of the stack at 5000 K, held it at 3200 K for 4.5 ps, cooled it to 1400 K in 9 ps and then to 100 K, and relaxed it. r²SCAN in VASP at 420 eV (PAW, Γ point, dipole correction) then relaxed it for up to 12 steps, towards 0.12 eV/Å. Atoms tagged 0 stayed where the potentials put them, and those tagged 2 moved as one body. A threshold shift is the vacuum step of a blank, which is the same stack with a layer of HfO₂, less this stack's. The learned potential is poor for open 4f shells, so it melted Y in place of Gd, and only the DFT relaxation tells the two apart. There Gd is trivalent, with its 4f electrons held in the core, so their levels are left out of the gap. Our DFT code has no PAW file of Eu, Gd or Yb with 4f in the core, so VASP calculated these cells. The undoped ones are our DFT code's.", "check_against_measurements": "This method missed its check: for six elements, differences between mean shifts were 0.32 V off, where 0.25 was allowed and predicting no change gives 0.44. That supports a large change's direction, and not its size. The other quantities are unchecked. No measured shift was compared for Ba. Measured with Gd alone, in other stacks: about −0.35 V from a cap of unknown dose, though +0.11 V without the gate's silicon overlayer (Caraveo-Frescas et al., Applied Physics Letters, 2012).", "limits": "There is no silicon channel, gate metal or fixed charge, and the layer was put at the interface by hand. The potentials have no explicit long-range electrostatics. PET-MAD's energies favour large dipoles more than r²SCAN's do, so it probably exaggerates differences between layers. The slab's free faces can set its gap. The melt's height is fixed by an assumed volume for each oxide, which the added thickness mostly repeats.", "note": "This is one small glass. Its step scatters from glass to glass by 0.6 to 1.2 V, depending on the layer, so only the mean of many is a prediction. A state's shares are of its weight inside VASP's PAW spheres, and another division would give other shares.", "zero_of_the_shifts": "The blank only adds HfO₂ to HfO₂, which should shift nothing, yet its vacuum step lies 0.26 ± 0.05 V from that of the stack with no layer, for an unknown cause. So the zero of these shifts is unsure by about that much, and those from the blank were mostly more negative than the measured ones.", "threshold_shift_of_all_cells_V": {"mean": -0.857, "standard_error": 0.074, "cells": 128, "mean_from_the_stack_with_no_layer": -0.592}, "r2SCAN": {"vacuum_step_hafnia_less_silica_eV": -1.513, "slab_gap_eV": 4.212, "highest_filled_state_shares": {"O": 0.95, "Si": 0.02, "Hf": 0.01, "Ba": 0.0, "Gd": 0.03}, "lowest_empty_state_shares": {"O": 0.25, "Si": 0.05, "Hf": 0.29, "Ba": 0.03, "Gd": 0.38}, "threshold_shift_V": 0.283, "largest_force_left_eV_per_angstrom": 0.261, "dopants": {"Ba": {"effective_coordination_number": 6.02, "oxygen_bond_angstrom": 2.743, "share_of_its_oxygens_on_Si": 0.46, "share_of_its_oxygens_on_Hf": 0.62}, "Gd": {"effective_coordination_number": 4.78, "oxygen_bond_angstrom": 2.25, "share_of_its_oxygens_on_Si": 0.56, "share_of_its_oxygens_on_Hf": 0.52}}, "Si_O_Si_bridges": 39, "oxygens_on_one_Si": 18, "O_O_bonds": 0}, "structure_from_the_learned_potentials": {"cell_angstrom": [10.5, 10.5, 29.0], "elements": "O Si O O Si Si O O O O O Si O Si O Si O O Si O O O O Si Si O Si O Si O Si O O O Si Si O O Si O O O Si O Si O Si Si Si O O O Si Si O O O Si O O O O O O O Si O O O O O O O O O Hf Hf O O O O O O O O Hf O O O O O O O Hf O O O O O O Hf Hf O O O O Hf O Hf Hf O O O Hf Hf O O O O Hf O O O Hf O Hf O O O Hf Hf Hf O Hf O Hf O Hf Hf Hf Hf O O Hf O O Ba Ba O Gd Gd O O Gd Gd O Gd O O O O Gd O", "tags": "1000001100100110001011011011110010101011100100010011000011100010000010102122111222221221122212122111122111111221111212211121222222222211112211111111111111111111111", "positions_angstrom": [[8.409, 9.577, 9.468], [5.124, 1.172, 6.056], [5.323, 3.706, 8.393], [8.865, 1.651, 5.758], [7.66, 2.62, 6.277], [10.136, 1.412, 6.728], [7.082, 3.118, 12.511], [0.776, 1.975, 16.029], [8.237, 4.099, 6.025], [4.528, 6.225, 8.399], [6.512, 7.243, 12.315], [8.641, 9.618, 7.885], [7.549, 8.554, 5.034], [3.045, 3.839, 12.555], [2.113, 5.027, 11.762], [0.167, 6.698, 8.42], [8.772, 8.165, 7.183], [3.753, 8.69, 8.86], [2.889, 9.99, 9.232], [9.89, 0.076, 7.607], [0.353, 3.807, 9.998], [4.609, 3.969, 12.026], [0.75, 8.021, 7.623], [5.624, 7.953, 11.209], [9.833, 9.256, 13.685], [2.434, 0.303, 7.919], [4.434, 0.135, 11.7], [5.712, 9.649, 11.466], [1.838, 3.946, 10.5], [3.11, 4.136, 9.571], [5.025, 7.752, 8.444], [9.002, 6.321, 5.215], [6.088, 2.117, 10.245], [10.246, 2.674, 7.757], [1.072, 0.79, 14.935], [6.013, 2.256, 8.59], [2.496, 0.122, 15.304], [3.163, 4.462, 6.996], [10.208, 2.378, 9.436], [8.878, 3.992, 14.26], [3.198, 10.165, 12.598], [3.552, 1.296, 5.675], [1.809, 5.321, 6.694], [2.342, 2.691, 11.57], [9.44, 5.14, 6.243], [1.423, 5.681, 8.247], [2.34, 0.419, 6.309], [7.304, 3.611, 14.145], [8.935, 7.883, 5.575], [7.305, 10.165, 7.161], [8.647, 10.035, 12.949], [10.308, 7.088, 18.114], [4.047, 4.688, 8.388], [1.264, 8.144, 6.074], [5.156, 1.198, 7.693], [0.493, 4.634, 5.973], [6.093, 7.849, 9.649], [5.725, 2.77, 11.754], [8.854, 1.99, 10.164], [9.471, 5.82, 7.721], [0.996, 1.225, 5.904], [10.416, 8.448, 5.17], [4.107, 7.441, 11.475], [2.024, 6.709, 5.828], [6.22, 2.295, 5.565], [6.49, 9.203, 6.113], [7.465, 2.416, 7.881], [5.609, 8.139, 6.968], [0.213, 6.986, 10.003], [2.268, 9.375, 5.787], [0.78, 1.299, 10.046], [5.518, 10.246, 5.378], [4.401, 5.103, 23.916], [5.836, 3.641, 18.047], [6.886, 10.352, 22.149], [8.361, 3.353, 23.536], [9.412, 6.728, 19.908], [5.202, 8.605, 20.11], [1.928, 8.068, 16.679], [1.636, 3.349, 22.15], [4.404, 8.601, 23.913], [6.883, 3.354, 22.153], [9.608, 3.361, 21.948], [4.404, 1.602, 23.913], [6.117, 4.707, 14.407], [5.771, 5.103, 22.443], [4.361, 10.354, 21.956], [3.621, 1.958, 18.594], [0.608, 3.448, 18.339], [1.636, 6.849, 22.152], [1.961, 1.597, 23.963], [9.656, 1.605, 23.902], [0.407, 5.473, 16.102], [0.522, 5.1, 22.435], [0.336, 5.23, 20.281], [7.215, 8.604, 23.964], [1.96, 5.097, 23.965], [0.45, 1.573, 20.332], [8.702, 1.805, 19.077], [5.541, 1.598, 20.35], [9.422, 0.036, 19.842], [0.526, 8.598, 22.433], [4.357, 6.855, 21.958], [3.353, 4.829, 19.14], [4.716, 8.008, 15.101], [5.39, 6.791, 18.083], [9.359, 6.948, 16.198], [5.657, 5.144, 20.303], [1.486, 0.491, 11.721], [0.526, 1.599, 22.432], [7.216, 1.602, 23.963], [2.616, 10.083, 19.073], [2.433, 7.229, 19.322], [2.899, 8.568, 15.016], [4.67, 3.352, 19.646], [1.961, 8.601, 23.964], [7.95, 5.688, 16.673], [6.885, 6.852, 22.154], [1.638, 10.35, 22.147], [6.648, 8.548, 18.169], [5.043, 1.455, 12.435], [8.465, 4.792, 19.436], [9.654, 5.105, 23.909], [9.769, 3.31, 19.801], [9.656, 8.601, 23.904], [8.362, 6.851, 23.537], [4.356, 3.358, 21.958], [9.609, 6.854, 21.948], [7.214, 5.102, 23.966], [3.106, 3.348, 23.542], [8.362, 10.351, 23.534], [5.773, 1.602, 22.442], [9.612, 10.353, 21.948], [3.108, 10.349, 23.539], [0.018, 8.589, 20.254], [6.888, 5.328, 18.283], [2.519, 7.236, 13.653], [4.282, 6.682, 19.784], [3.108, 6.848, 23.542], [5.774, 8.603, 22.441], [4.523, 0.029, 19.548], [5.475, 10.184, 17.857], [0.044, 10.292, 18.15], [1.328, 8.674, 18.476], [1.805, 9.436, 10.296], [2.772, 3.813, 14.106], [4.652, 2.542, 15.903], [8.312, 0.723, 16.566], [6.979, 2.321, 15.09], [0.414, 3.843, 14.768], [1.795, 7.521, 11.505], [8.055, 8.483, 16.761], [0.943, 1.489, 13.468], [7.919, 0.291, 11.065], [1.457, 5.43, 18.174], [9.621, 7.804, 14.377], [1.528, 1.487, 18.268], [10.352, 10.184, 15.002], [7.785, 9.716, 19.311], [7.596, 7.095, 19.299], [0.604, 9.287, 12.612], [4.992, 6.471, 13.617], [3.756, 0.509, 10.239]]}, "structure_after_r2SCAN": {"cell_angstrom": [10.5, 10.5, 29.0], "elements": "O Si O O Si Si O O O O O Si O Si O Si O O Si O O O O Si Si O Si O Si O Si O O O Si Si O O Si O O O Si O Si O Si Si Si O O O Si Si O O O Si O O O O O O O Si O O O O O O O O O Hf Hf O O O O O O O O Hf O O O O O O O Hf O O O O O O Hf Hf O O O O Hf O Hf Hf O O O Hf Hf O O O O Hf O O O Hf O Hf O O O Hf Hf Hf O Hf O Hf O Hf Hf Hf Hf O O Hf O O Ba Ba O Gd Gd O O Gd Gd O Gd O O O O Gd O", "tags": "1000001100100110001011011011110010101011100100010011000011100010000010102122111222221221122212122111122111111221111212211121222222222211112211111111111111111111111", "positions_angstrom": [[8.414, 9.595, 9.468], [5.124, 1.172, 6.056], [5.323, 3.706, 8.393], [8.865, 1.651, 5.758], [7.66, 2.62, 6.277], [10.136, 1.412, 6.728], [7.012, 3.149, 12.36], [0.435, 2.143, 15.734], [8.237, 4.099, 6.025], [4.528, 6.225, 8.399], [6.478, 7.31, 12.319], [8.641, 9.618, 7.885], [7.549, 8.554, 5.034], [3.013, 3.859, 12.505], [2.058, 5.046, 11.728], [0.167, 6.698, 8.42], [8.772, 8.165, 7.183], [3.753, 8.69, 8.86], [2.856, 9.96, 9.211], [9.89, 0.076, 7.607], [0.303, 3.851, 9.986], [4.542, 3.966, 11.913], [0.75, 8.021, 7.623], [5.599, 7.974, 11.187], [9.78, 9.344, 13.511], [2.434, 0.303, 7.919], [4.359, 0.11, 11.757], [5.634, 9.674, 11.42], [1.798, 3.976, 10.454], [3.09, 4.129, 9.548], [5.025, 7.752, 8.444], [9.002, 6.321, 5.215], [5.992, 2.043, 10.219], [10.246, 2.674, 7.757], [0.957, 0.932, 14.772], [6.013, 2.256, 8.59], [2.401, 0.44, 15.315], [3.163, 4.462, 6.996], [10.13, 2.443, 9.419], [8.772, 4.137, 14.012], [3.149, 10.101, 12.688], [3.552, 1.296, 5.675], [1.809, 5.321, 6.694], [2.29, 2.719, 11.515], [9.44, 5.14, 6.243], [1.423, 5.681, 8.247], [2.34, 0.419, 6.309], [7.22, 3.702, 13.961], [8.935, 7.883, 5.575], [7.305, 10.165, 7.161], [8.581, 10.229, 12.938], [10.242, 7.407, 17.745], [4.047, 4.688, 8.388], [1.264, 8.144, 6.074], [5.156, 1.198, 7.693], [0.493, 4.634, 5.973], [6.098, 7.861, 9.639], [5.634, 2.764, 11.692], [8.758, 2.116, 10.126], [9.471, 5.82, 7.721], [0.996, 1.225, 5.904], [10.416, 8.448, 5.17], [4.078, 7.46, 11.418], [2.024, 6.709, 5.828], [6.22, 2.295, 5.565], [6.49, 9.203, 6.113], [7.465, 2.416, 7.881], [5.609, 8.139, 6.968], [0.161, 6.966, 9.996], [2.268, 9.375, 5.787], [0.664, 1.321, 10.004], [5.518, 10.246, 5.378], [4.346, 5.409, 23.513], [5.8, 3.892, 17.726], [6.831, 10.658, 21.745], [8.306, 3.659, 23.132], [9.36, 7.013, 19.521], [5.193, 8.896, 19.74], [1.966, 8.273, 16.424], [1.581, 3.655, 21.746], [4.348, 8.907, 23.51], [6.828, 3.66, 21.75], [9.553, 3.667, 21.545], [4.349, 1.908, 23.51], [6.004, 4.742, 14.263], [5.716, 5.409, 22.04], [4.306, 10.66, 21.553], [3.603, 2.214, 18.283], [0.6, 3.753, 17.957], [1.581, 7.155, 21.749], [1.906, 1.903, 23.56], [9.601, 1.91, 23.498], [0.279, 5.727, 15.78], [0.467, 5.406, 22.032], [0.287, 5.532, 19.896], [7.16, 8.91, 23.561], [1.906, 5.403, 23.562], [0.419, 1.874, 19.944], [8.69, 2.089, 18.714], [5.516, 1.895, 19.98], [9.386, 0.327, 19.462], [0.47, 8.904, 22.029], [4.302, 7.161, 21.554], [3.342, 5.131, 18.775], [4.68, 8.311, 14.958], [5.335, 7.06, 17.718], [9.231, 7.144, 15.901], [5.622, 5.438, 19.93], [1.469, 0.52, 11.578], [0.471, 1.905, 22.029], [7.161, 1.908, 23.56], [2.6, 10.348, 18.727], [2.394, 7.525, 19.034], [2.884, 8.852, 14.766], [4.626, 3.639, 19.294], [1.906, 8.906, 23.56], [7.83, 5.885, 16.315], [6.83, 7.158, 21.75], [1.583, 10.656, 21.744], [6.571, 8.81, 17.81], [4.941, 1.474, 12.431], [8.446, 5.079, 19.042], [9.599, 5.411, 23.506], [9.753, 3.606, 19.4], [9.601, 8.907, 23.501], [8.307, 7.157, 23.133], [4.301, 3.664, 21.555], [9.554, 7.159, 21.544], [7.159, 5.408, 23.563], [3.052, 3.654, 23.139], [8.307, 10.657, 23.13], [5.718, 1.908, 22.038], [9.557, 10.659, 21.544], [3.053, 10.654, 23.136], [-0.014, 8.873, 19.893], [6.821, 5.584, 17.954], [2.518, 7.322, 13.624], [4.237, 6.968, 19.414], [3.053, 7.154, 23.139], [5.719, 8.909, 22.038], [4.486, 0.325, 19.2], [5.433, 10.477, 17.506], [0.021, 10.537, 17.807], [1.308, 8.956, 18.16], [1.729, 9.421, 10.216], [2.76, 3.847, 14.054], [4.646, 2.5, 15.721], [8.321, 0.873, 16.23], [6.94, 2.384, 14.865], [0.31, 4.063, 14.497], [1.734, 7.54, 11.478], [7.943, 8.694, 16.384], [0.874, 1.497, 13.258], [7.835, 0.379, 11.016], [1.449, 5.769, 17.775], [9.524, 7.85, 14.045], [1.492, 1.751, 17.862], [10.416, 10.156, 14.844], [7.792, 9.976, 18.875], [7.54, 7.36, 18.922], [0.516, 9.37, 12.418], [4.926, 6.587, 13.633], [3.584, 0.5, 10.334]]}, "run_times": ["melt and quench of 2 cells with the learned potential PET-MAD, 64 runs (163 atoms): 2,073 to 5,103 s each on 4 vCPUs (AMD EPYC, Intel Xeon).", "r²SCAN relaxation in VASP, 128 runs (163 atoms): 1,079 to 4,768 s each on 16 vCPUs (AMD EPYC, Intel Xeon).", "HSE06 single point in VASP, 4 runs (163 atoms): 1,829 to 2,457 s each on 16 vCPUs (AMD EPYC, Intel Xeon)."]}